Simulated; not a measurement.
{"formula": "Sr2AlSnSe5", "space_group": "Cmc2_1", "property": "Mössbauer parameters", "of": {"nucleus": "119Sn"}, "method": {"name": "r²SCAN+rVV10", "program": "dft", "known_error": "In our tests its isomer shifts missed 27 measured ones by 0.12 mm/s on average, and its splittings were typically a quarter off, and too large for tin(II)."}, "notes": ["The parameters are for atoms at rest. Velocities are for the γ ray of 23.87 keV. The splitting has the sign of eQVzz, for the excited level's tabulated quadrupole moment Q of −132 mb (Stone, IAEA, INDC(NDS)-0833, 2021).", "The isomer shift is against CaSnO₃ or SnO₂, from the density at the nucleus by a straight line that is fitted to the measured shifts of 27 sites. How well it ranks similar crystals hasn't been tested.", "Spin–orbit coupling is left out, which can move the gradients at and beside Sn. In our tests it moved some heavy elements' by next to nothing, and Bi's in Bi₂Se₃ by over half."], "values": {"sites": {"Sn": {"isomer_shift_mm_per_s": 2.79, "quadrupole_splitting_mm_per_s": 0.37, "Vzz_1e21_V_per_m2": -4.28, "asymmetry": 0.43, "Vzz_axis": "towards a neighbouring Se"}}}, "structure": {"cell": {"a": 4.03, "b": 18.343, "c": 12.936}, "sites": [["Sr", "4a", 0, 0.1116, 0], ["Sr", "4a", 0, 0.1265, 0.3546], ["Al", "4a", 0, 0.4447, 0.2552], ["Sn", "4a", 0, 0.209, 0.6475], ["Se", "4a", 0, 0.0344, 0.6527], ["Se", "4a", 0, 0.2844, 0.9989], ["Se", "4a", 0, 0.3183, 0.3084], ["Se", "4a", 0, 0.353, 0.6747], ["Se", "4a", 0, 0.4946, 0.9145]], "relaxed_in": "r²SCAN+rVV10", "starting_structure": "a calculated one from the Alexandria database"}, "ground_state": {"method": "r²SCAN+rVV10", "program": "dft", "energy_above_hull_meV_per_atom": 40, "magnetic_order": "none"}, "notes_on_the_results": {"notes": ["By Löwdin's projections, Sn's valence shell holds 1.60 s and 1.85 p electrons, of which the p orbital along the axis of Vzz holds 0.63 electrons, and the two across it 0.61 each on average. These counts move charge from anions to cations, so they compare only between sites with like neighbours, and to about 0.03 electron. In our tests an imbalance of under 0.2 electron followed the gradient poorly. In a few test crystals an s electron was worth about +3.6 mm/s of shift, and a p electron −0.4."]}, "run_times": {"this_property": ["r²SCAN+rVV10 single point with electric field gradients, 2 runs (18 atoms): 41 s (180 k-points) and 56 s (432 k-points) on 16 vCPUs.", "r²SCAN+rVV10 single point (18 atoms, 180 k-points): 74 s on 16 vCPUs (Intel Xeon).", "Together these used 46 vCPU-minutes."]}}